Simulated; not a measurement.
{"title": "CBr₄(g) → CBr₃* + Br*, at two bonded surface atoms (bare Al and bare N) on AlN(11-20)", "sort": "dissociative adsorption", "process": "epitaxy on AlN from the vapour, or its doping, pretreatment or contamination", "equation": "CBr₄(g) → CBr₃* + Br*", "surface": "AlN(11-20): the unreconstructed a-plane. It is clean. The site is two bonded surface atoms (Al and N), which are bare. In the equation, * marks a group on the surface.", "molecules": ["carbon tetrabromide"], "series": [{"series": "dissociative adsorption, as the reaction changes (crystal: AlN; face: (11-20); cover of the other sites: none; at two bonded surface atoms (bare Al and bare N))", "what_changes": "the reaction", "here": "CBr₄(g) → CBr₃* + Br*"}, {"series": "dissociative adsorption, as the crystal changes (reaction: CBr₄(g) → CBr₃* + Br*; face: (11-20); cover of the other sites: none; site: two bonded surface atoms)", "what_changes": "the crystal", "here": "AlN, at two bonded surface atoms (bare Al and bare N)"}, {"series": "dissociative adsorption, as the face changes (reaction: CBr₄(g) → CBr₃* + Br*; crystal: AlN; cover of the other sites: none)", "what_changes": "the face", "here": "(11-20), at two bonded surface atoms (bare Al and bare N)"}], "method": {"slab": "The slab has 5 atomic layers, and was built at the bulk's r²SCAN+rVV10 lattice constants. Its lowest layer is held, as is the underside's ending of H. The top's reconstruction and cover were chosen, and weren't tested against others. For this record DFT relaxed all but the 32 held atoms of the slab's 96 (Al₄₀N₄₀H₁₆), in a periodic cell of 10.75 by 9.95 Å at 90° (1.07 nm²) that is 25 Å high. Any DFT that went into making the slab beforehand, as for its lattice constants, was done in our DFT code, another plane-wave PAW code.", "dft": "Plane-wave PAW DFT in VASP 6.6.1, with a cutoff of 500 eV, a 2×2 mesh of k-points shifted from Γ by 0.5 and 0.5 of a step, Gaussian smearing of 0.02 eV and a dipole correction. Each gas is one molecule in a box, at the same cutoff. The PAW datasets are VASP's Al, Br_GW, C_GW_new, H_GW and N_GW_new, whose projectors are applied in real space on slabs. Structures were converged on r²SCAN+rVV10's own forces, to 0.03 eV/Å unless a doubt says otherwise, by our optimiser, in which a learned potential only chooses the next point. Each energy is then a single point from a fresh start, with its total moment held at a whole number. Where a closed shell on a slab had orbitals that polarise easily, or a narrow gap, a start with opposed moments was tried too, and a triplet if that won, if the gap was narrow or, in r²SCAN+rVV10, if one atom had filled and empty levels close together. A molecule with a small gap was tried at other total moments. Other methods began from r²SCAN+rVV10's moments, and on a slab kept an open shell's total. The lowest state is given, and that search can miss a lower one. The values in HSE06-D3(BJ), rev-vdW-DF2 and RPBE are such single points on r²SCAN+rVV10's structures, and not those methods' own minima or saddles. RPBE has no dispersion term, so can put a state that dispersion binds, as it does a large adsorbed molecule, far too high. Short launches in RPBE start each run, seed its spins, and print the charges of r²SCAN+rVV10's orbitals, which they then hold still. Their energies and forces, of which VASP can warn, aren't used.", "search": "Paths were searched with the potential PET-MAD (PET-MAD-S 1.6, learned from r²SCAN without spin), with D3(BJ) added. From 2 choices of reacting atoms it relaxed 282 poses with the bonds half made, tried to climb from 1 of them to saddles, and drove the bonds from 30 other starts, and found 15 paths, repeats included. The choices were of these sorts: CBr₃ goes to the Al atom and Br to the N atom; CBr₃ goes to the N atom and Br to the Al atom. 2 of the lowest paths were then tried in DFT. A path, or another reaction altogether, may exist.", "zero_point_terms": "They are harmonic, from the vibrations of 11 atoms at and around the reacting bonds, with all the others held. Each is for r²SCAN+rVV10's own states, and needn't suit a method whose value is between others. DFT's are from central differences of 0.03 Å, which soften the turning of an X–H, so that a free H₂'s or HF's reads up to about 200i cm⁻¹. "}, "known_errors": ["This sort of step missed our check against measurements. Against 3 measured activation energies of hydrides' and HCl's sticking on Si(001) and Ge(001), with zero-point terms added and the lowest of our mechanisms for each, r²SCAN+rVV10 was off by 0.33 eV on average (98% of their mean size), and too low in each. On the same structures the error was 0.26 eV (77%) in HSE06-D3(BJ), 0.21 eV (62%) in rev-vdW-DF2, 0.19 eV (57%) in RPBE. An apparent activation energy of sticking is only a rough measure of the saddle's energy from the gas. These checks, and any counts of repeated searches, are from calculations in our DFT code, another code. On our DFT code's structures for 81 cases, VASP's barriers and energies differed from that code's by a mean 0.016 eV in r²SCAN+rVV10 (1.4% of their mean size), by 0.009 eV or less in HSE06-D3(BJ) and RPBE (under 1%), and by 0.031 eV in rev-vdW-DF2 (3%). In the 38 quickest of 64 cases that were repeated whole, r²SCAN+rVV10's values differed by a median 0.013 eV (1%). But three of those searches ended with another path or site, and had values up to fourfold, or 1.5 eV, apart.", "In 94 random steps of this kind, a second search with two to four times the tries found a path more than 0.1 eV lower, or one with no barrier, in 6, where barriers averaged 1.0 eV. Six slower ones hadn't ended, and neither search can find a mechanism that wasn't among its routes.", "In our DFT code, a finer k-mesh moved barriers and reaction energies by under 0.01 eV on average (under 1%), and by 0.17 eV at most.", "Energies are electronic ones, extrapolated to no smearing, with no zero-point, thermal or entropy terms and no spin–orbit coupling. They hold for this slab and coverage, and the slab's size wasn't varied for this case."], "reacting_bonds": {"where_the_product's_search_began": "CBr₃ goes to the N atom and Br to the Al atom", "bonds_to_form": ["C97–N7", "Br98–Al10"], "bonds_to_break": ["C97–Br98"]}, "outcome": "No path for this step was found, so the barrier is unknown. One search ended thus: “It reacted in another way first.” The product is the lowest that a separate search with the potential found, relaxed by DFT.", "values": [{"quantity": "barrier", "definition": "No path was found.", "eV": null}, {"quantity": "adsorption energy", "definition": "The energy of the adsorbed complex less that of the reactants apart. It's negative where the gas binds, before it reacts. Only places near the reacting sites were searched.", "eV": {"r²SCAN+rVV10": -1.1, "HSE06-D3(BJ)": -1.24, "rev-vdW-DF2": -1.07, "RPBE": 0.08}, "agreement": "The slab's 3 methods with dispersion agree on the sign, and span 0.17 eV, or 15% of r²SCAN+rVV10's value. RPBE, without dispersion, has the opposite sign to r²SCAN+rVV10.", "zero_point_term_to_add_eV": {"r²SCAN+rVV10": 0.01}}, {"quantity": "reaction energy", "definition": "The energy of the surface after the step less that of the reactants apart. It's negative where the step releases energy.", "eV": {"r²SCAN+rVV10": -3.57, "HSE06-D3(BJ)": -3.77, "rev-vdW-DF2": -3.33, "RPBE": -1.75}, "agreement": "The slab's 3 methods with dispersion agree on the sign, and span 0.44 eV, or 12% of r²SCAN+rVV10's value. RPBE, without dispersion, has the same sign as r²SCAN+rVV10.", "zero_point_term_to_add_eV": {"r²SCAN+rVV10": 0.0}}], "notes": ["HSE06-D3(BJ)'s exact exchange is on VASP's coarser grid (PRECFOCK = Fast). "], "states": {"about": "All of these are r²SCAN+rVV10's, unless a key names another method. An atom's number is its place in the cell, and a bonded neighbour is any atom within about 1.3 times the sum of the covalent radii, which at a saddle can be a mere contact. Energies count from the surface before the step, with any arriving gas far away. Stiff vibrations are the harmonic ones above 1300 cm⁻¹, of the atoms around the reacting bonds alone. A slab's gap and edges are those of the whole thin slab at its k-points, surface states and underside included, so they aren't the material's own. Those points omit Γ, so they can overstate even the slab's gap, and serve only to compare states. Where a molecule has no bound empty level, its LUMO is a state of its box. The dipole is the whole cell's, and is positive where its positive end is on top. Bader's charges are from VASP's smooth valence density, in basins that critic2 found, and in tests lay up to 0.23 e from those of our DFT code (about 6% of Si's, and 10% of H's). ", "in_order": [{"state": "the surface before the step", "is": "a minimum", "bonded_neighbours_Å": {"N7": "Al5 1.78, Al10 1.79, Al25 1.85", "Al10": "N12 1.78, N7 1.79, N24 1.85"}, "bader_charges_e": {"N7": -2.34, "Al10": 2.34}, "gap_eV": {"r²SCAN+rVV10": 4.03, "HSE06-D3(BJ)": 4.75}, "band_edges_from_the_vacuum_eV": {"r²SCAN+rVV10": {"highest_filled": -6.06, "lowest_empty": -2.03}, "HSE06-D3(BJ)": {"highest_filled": -6.55, "lowest_empty": -1.8}}, "dipole_e_Å": 0.78}, {"state": "the arriving gas", "is": "a molecule of CBr₄", "lengths_Å": {"C97–Br98": 1.94}, "bonded_neighbours_Å": {"C97": "Br99 1.94, Br98 1.94, Br100 1.94, Br101 1.94", "Br98": "C97 1.94"}, "bader_charges_e": {"C97": 0.02, "Br98": -0.01}, "homo_lumo_gap_eV": {"r²SCAN+rVV10": 3.76, "HSE06-D3(BJ)": 4.82}}, {"state": "the adsorbed complex", "is": "a minimum off the path, the lowest that was found with the gas whole, which may lie at another site", "energy_eV": -1.1, "lengths_Å": {"C97–Br98": 1.93, "Br99–Al9": 2.65, "Br101–Al13": 2.71}, "bonded_neighbours_Å": {"Al9": "N11 1.79, N8 1.81, N23 1.88, Br99 2.65", "Al13": "N15 1.80, N12 1.80, N27 1.87, Br101 2.71", "C97": "Br98 1.93, Br100 1.93, Br101 2.00, Br99 2.04", "Br98": "C97 1.93", "Br99": "C97 2.04, Al9 2.65", "Br101": "C97 2.00, Al13 2.71"}, "bader_charges_e": {"Al9": 2.37, "Al13": 2.36, "C97": 0.0, "Br98": 0.01, "Br99": -0.1, "Br101": -0.11, "sum over the atoms from the gas": -0.2}, "gap_eV": {"r²SCAN+rVV10": 1.72, "HSE06-D3(BJ)": 2.64}, "dipole_e_Å": 1.05, "other_bonds_since_the_reactants": "Al9–Br99 and Al13–Br101 formed"}, {"state": "the surface after the step", "is": "a minimum", "energy_eV": -3.57, "lengths_Å": {"C97–N7": 1.31, "Br98–Al10": 2.29, "C97–Br98": 3.61}, "stiff_vibrations_per_cm": [1316], "bonded_neighbours_Å": {"N7": "C97 1.31, Al5 1.97, Al25 2.03, Al10 2.35", "Al10": "N12 1.78, N24 1.87, N7 2.35, Br98 2.29", "C97": "N7 1.31, Br99 2.03, Br101 2.05, Br100 2.21", "Br98": "Al10 2.29"}, "bader_charges_e": {"N7": -1.86, "Al10": 2.36, "C97": 0.76, "Br98": -0.79, "sum over the atoms from the gas": -0.68}, "gap_eV": {"r²SCAN+rVV10": 1.21, "HSE06-D3(BJ)": 2.11}, "band_edges_from_the_vacuum_eV": {"r²SCAN+rVV10": {"highest_filled": -5.73, "lowest_empty": -4.52}, "HSE06-D3(BJ)": {"highest_filled": -6.2, "lowest_empty": -4.09}}, "dipole_e_Å": 0.73, "other_bonds_since_the_reactants": "Al5–Br101, Al9–Br100 and Al13–Br99 formed, and N7–Al10 parted"}]}, "structures": {"about": "Positions in Å of the reacting groups and the atoms that hold them, with the vacuum along +z. The slab is periodic in its plane, so two bonded atoms may be printed a cell apart. The minima and saddles are r²SCAN+rVV10's.", "the surface before the step": "Al5 4.64 2.59 13.32; N7 4.48 4.36 13.48; Al9 0.74 5.08 13.32; Al10 6.11 5.08 13.32; N12 6.27 6.85 13.48; Al13 4.64 7.57 13.32; N24 7.17 4.39 11.96; Al25 3.57 4.98 11.99", "the surface after the step": "Al5 4.61 2.37 13.46; N7 4.33 4.30 13.68; Al9 0.76 5.08 13.39; Al10 6.53 5.12 13.60; N12 6.25 6.86 13.40; Al13 4.62 7.56 13.41; N24 7.15 4.38 12.00; Al25 3.53 5.02 11.95; C97 3.88 4.46 14.90; Br98 7.41 4.54 15.64; Br99 4.14 6.27 15.78; Br100 1.74 4.25 15.42; Br101 4.43 2.87 16.09"}, "run_times": ["relaxations with the learned potential PET-MAD and D3(BJ) (96 atoms): 29 s on 8 vCPUs (Intel Xeon).", "search for the step's paths with the learned potential PET-MAD and D3(BJ), 2 runs (101 atoms): 2,501 to 4,139 s each on 16 vCPUs (AMD EPYC).", "r²SCAN+rVV10 relaxation in VASP, with the learned potential PET-MAD choosing the steps, 6 runs (96 to 101 atoms): 306 to 523 s each on 32 vCPUs (AMD EPYC, Intel Xeon).", "r²SCAN+rVV10 single point in VASP, after a rough start in RPBE, 6 runs (96 to 101 atoms): 345 to 827 s each on 32 vCPUs (AMD EPYC, Intel Xeon).", "r²SCAN+rVV10 relaxation of a molecule in VASP, with the learned potential PET-MAD choosing the steps (5 atoms): 220 s on 8 vCPUs (Intel Xeon).", "r²SCAN+rVV10 single point of a molecule in VASP, after a rough start in RPBE (5 atoms): 391 s on 8 vCPUs (AMD EPYC).", "r²SCAN+rVV10 search for saddles and their ends in VASP, with the learned potential PET-MAD choosing the steps, 2 runs (101 atoms): 25,245 to 40,667 s each on 32 vCPUs (AMD EPYC).", "search for the lowest product with the learned potential PET-MAD and D3(BJ) (101 atoms): 327 s on 16 vCPUs (Intel Xeon).", "rev-vdW-DF2 single point of a molecule in VASP, after a rough start in RPBE (5 atoms): 588 s on 8 vCPUs (AMD EPYC).", "RPBE single point of a molecule in VASP, after a rough start in RPBE (5 atoms): 205 s on 8 vCPUs (AMD EPYC).", "HSE06-D3(BJ) single point of a molecule in VASP, after a rough start in RPBE (5 atoms): 40 s on 8 vCPUs (AMD EPYC).", "rev-vdW-DF2 single point in VASP, after a rough start in RPBE, 4 runs (96 to 101 atoms): 211 to 664 s each on 16 vCPUs (AMD EPYC).", "RPBE single point in VASP, after a rough start in RPBE, 4 runs (96 to 101 atoms): 175 to 761 s each on 16 vCPUs (AMD EPYC, Intel Xeon).", "HSE06-D3(BJ) single point in VASP, after a rough start in RPBE, 4 runs (96 to 101 atoms): 898 to 2,138 s each on 32 vCPUs (AMD EPYC).", "r²SCAN+rVV10 force constants by finite differences in VASP, 4 runs (96 to 101 atoms): 3,862 to 8,043 s each on 32 vCPUs (AMD EPYC).", "r²SCAN+rVV10 force constants by finite differences in VASP (5 atoms): 881 s on 8 vCPUs (AMD EPYC)."]}